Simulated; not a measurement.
{"formula": "CaZn2", "space_group": "Imma", "property": "the elastic constants, and the bulk, shear and Young's moduli", "method": {"name": "small strains, starting from the crystal as relaxed in MS2", "program": "VASP 6.6.1", "run_in": "MS2", "as_run": ["VASP strained the relaxed crystal, in MS2."], "in_general": "The cell is strained slightly along each independent direction, its atoms are relaxed, and the elastic constants are read from the stresses, in the ground state's own method and magnetic order. The moduli are Hill's means for a dense polycrystal at 0 K. They say how a perfect crystal gives at first, and nothing of when it yields or breaks. Our DFT code, VASP or ABINIT gives the forces and stresses, and our own scripts fit the constants to them. Outside our DFT code they also relax the atoms, and they correct VASP's stress for its cutoff."}, "notes": ["VASP strained the relaxed crystal, in MS2."], "structure": {"cell": {"a": 4.503, "b": 7.277, "c": 7.434}, "sites": [["Ca", "4e", 0, 0.25, 0.0523], ["Zn", "8h", 0, 0.0643, 0.6643]], "relaxed_in": "MS2", "starting_structure": "a calculated one from the Materials Project"}, "values": {"bulk_modulus_in_GPa": 51, "shear_modulus_in_GPa": 28, "Young's_modulus_in_GPa": 71}, "notes_on_the_results": {"notes": ["Elastic constants in GPa (atoms relaxed under strains of about 2%, x along a and y in the plane of a and b): C₁₁ = 116, C₁₂ = 15.5, C₁₃ = 38.5, C₂₂ = 95.4, C₂₃ = 34.1, C₃₃ = 73.7, C₄₄ = 26.6, C₅₅ = 36.6, C₆₆ = 19.4.", "A polycrystal, by Hill's mean: bulk modulus 50.9 GPa, shear modulus 28.1 GPa, Young's modulus 71.2 GPa, Poisson's ratio 0.27."]}, "run_times": {"this_calculation": ["The learned potential PET-OMat, finite-difference Hessian to precondition DFT's relaxation, 6 runs (6 atoms): 13 to 14 s each on 4 vCPUs (AMD EPYC), summing to 80 s.", "VASP, MS2 relaxation in a fixed cell for the elastic constants, 6 runs (6 atoms, 15×15×15 k-mesh): from 28 min to 82 min (both of those: 3 steps) on 32 vCPUs, summing to 4.3 h.", "Together these used 138 vCPU-hours."]}}